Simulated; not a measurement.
{"formula": "La2AgIrO6", "space_group": "R-3", "property": "a calculation that gave no result", "of": {"calculation": "magnetocrystalline anisotropy", "settings": {"functional": "r2SCAN", "self-consistent": false}}, "method": {"name": "magnetocrystalline anisotropy, for the crystal as relaxed in r²SCAN", "program": "dft"}, "notes": ["The remaining notes are on the crystal's structure and ground state.", "The ground state's two gaps alone don't show whether spin–orbit coupling has inverted the bands.", "With spin–orbit coupling a gap in r²SCAN is usually too narrow, unless the bands are inverted, so it needn't be nearer the real one than the gap without.", "The magnetic orders were compared without spin–orbit coupling, which is strong on Ir, and can change which is lowest.", "r²SCAN can choose the wrong magnetic order, or give one to a crystal that really has none."], "caution": "The crystal's structure or ground state is in some doubt; see the notes after the results.", "structure": {"cell": {"a": 6.017, "c": 13.226}, "sites": [["Ag", "3a", 0, 0, 0], ["La", "6c", 0, 0, 0.2594], ["Ir", "3b", 0, 0, 0.5], ["O", "18f", 0.0348, 0.288, 0.5832]], "relaxed_in": "r²SCAN", "starting_structure": "a calculated one from the Alexandria database"}, "ground_state": {"method": "r²SCAN", "program": "dft", "energy_above_hull_meV_per_atom": 62, "magnetic_order": "antiferromagnetic"}, "notes_on_the_results": {"notes": ["The anisotropy is not settled, since second variation couldn't be solved, and self-consistent runs alone aren't made for an order of so low a symmetry. The finest k-mesh has 75 points, with a smearing of 0.05 eV.", "The remaining notes are on the crystal's structure and ground state.", "Without a U, the gap in r²SCAN of a compound with moments on an open d shell can be several times too narrow."]}, "run_times": {"this_calculation": ["r²SCAN single point with force-theorem magnetic anisotropy, stopped by an error (20 atoms, 75 k-points, spin-polarised): 65 s on 16 vCPUs (AMD EPYC).", "r²SCAN single point (20 atoms, 75 k-points, spin-polarised): 38 s on 16 vCPUs (AMD EPYC).", "pymatgen, Ewald sums of magnetic dipoles: 1 s on 4 vCPUs (AMD EPYC).", "Together these used 28 vCPU-minutes."]}}